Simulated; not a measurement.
{"formula": "Sm3SbO3", "space_group": "C2/m", "property": "effective masses", "method": {"name": "r²SCAN without spin–orbit coupling or phonons, as the bare bands' conductivity masses, averaged over each edge's carriers at 300 K", "program": "Our DFT code and BoltzTraP2 26.3.1", "known_error": "We have no test with 4f electrons in the core, and in our tests against HSE06 with spin–orbit coupling, r²SCAN's mean masses were 8% off for the electrons of 12 semiconductors and 13% off for the holes of nine, which were mostly too light."}, "notes": ["A carrier's mass is the harmonic mean over directions.", "The distance to the next band is the least at one k-point, among the states within 0.1 eV of the edge.", "Spin–orbit coupling on its heavy atoms can change the masses markedly.", "Real 4f levels, which are left out, can lie within the gap, and then take the place of a band edge.", "Coordinates of k are in the reciprocal axes of the conventional cell.", "The remaining notes are on the crystal's structure and ground state.", "Sm is calculated as trivalent, with its 4f electrons held in the core, so their moment and levels are left out. Its PAW file is pslibrary's, regenerated with an added f projector that was set by agreement with VASP.", "Sm's empty 4f level may really lie below the conduction band, and narrow the gap.", "The ground state's values with spin–orbit coupling are our DFT code's without it, plus the changes that VASP finds in r²SCAN, since our DFT code can't add it with our PAW files that hold 4f electrons in the core."], "caution": "Some of these results are doubtful; see the notes after them.", "structure": {"cell": {"a": 13.421, "b": 3.962, "c": 11.985, "beta": 118.65}, "sites": [["Sm", "4i", 0.1196, 0, 0.442], ["Sm", "4i", 0.1287, 0, 0.8987], ["Sm", "4i", 0.3446, 0, 0.7931], ["Sb", "4i", 0.379, 0, 0.3188], ["O", "4i", 0.0638, 0, 0.1991], ["O", "4i", 0.3105, 0, 0.5898], ["O", "4i", 0.3382, 0, 0.9876]], "relaxed_in": "r²SCAN", "starting_structure": "a measured one from the Crystallography Open Database"}, "values": {"electron_mass_mₑ": 1.8, "electron_masses_by_direction_mₑ": {"at 20° from the normal to the ab plane": 1.3, "along b": 1.4, "at 20° from a": 5.1}, "electron_density_of_states_mass_mₑ": 3.5, "effective_density_of_conduction_states_at_300_K_per_cm3": 1.6e+20, "conduction_bottom_at": "near k = (1, 0.3, 0)", "distance_to_the_next_conduction_band_eV": 0.2, "hole_mass_mₑ": 0.33, "hole_masses_by_direction_mₑ": {"along b": 0.12, "at 12° from the normal to the bc plane": 3.6, "at 12° from c": 5.3}, "hole_density_of_states_mass_mₑ": 1.5, "effective_density_of_valence_states_at_300_K_per_cm3": 4.7e+19, "valence_top_at": "near k = (0.21, 0, 0.21)", "distance_to_the_next_valence_band_eV": 0.04}, "ground_state": {"method": "r²SCAN", "program": "our DFT code", "energy_above_hull_meV_per_atom": 23, "magnetic_order_without_4f_moments": "none"}, "notes_on_the_results": {"notes": ["HSE06 puts the valence top at zone-boundary point k = (0, 0, 0.5), so the holes' masses may differ from these.", "The remaining notes are on the crystal's structure and ground state.", "At its size, the gap in r²SCAN is typically 20 to 40% too narrow, by our tests, and can be under half the real one."]}, "run_times": {"this_property": ["Our DFT code, r²SCAN single point with band energies, 6 runs (14 atoms, 108 k-points): from 8 s (bands at 51 k-points) to 20 s (bands at 284 k-points) on 16 vCPUs (AMD EPYC), summing to 88 s.", "Our DFT code, r²SCAN single point with band energies (14 atoms, 108 k-points, bands at 2 k-points): 17 s on 4 vCPUs (AMD EPYC).", "BoltzTraP2, band interpolation and Boltzmann transport (14 atoms, 5 bands, 615 irreducible k-points): 28 s on 4 vCPUs (AMD EPYC).", "Together these used 26 vCPU-minutes."]}}